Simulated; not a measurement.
{"formula": "V0.25Ti0.75N", "space_group": "Fm-3m", "property": "random alloy", "of": {"alloy": "V1-xTixN", "x": 0.75}, "method": {"name": "r²SCAN on a special quasirandom cell of 64 atoms, at 0 K and without the entropy of mixing", "program": "The DFT code, and icet 4.0 for the arrangement", "known_error": "We have no test on such alloys, and in our tests on eight alloys of two metals, the mixing energy missed the measured or fitted one by 17 meV per atom on average, and by 48 in Cu–Au."}, "notes": ["The cell's spins were started in the antiferromagnetic order that was found for VN. No other start was tried, so a lower state may exist, and a real alloy's spins may be disordered. The mixing energy is taken from each end member's own lowest state, which for TiN has no moments.", "In our tests on metals, r²SCAN made strong magnets' moments 14% too large on average, and gave moments to many that have no magnetic order, which can also shift a mixing energy.", "Without a U, r²SCAN's gap in a compound with moments on an open d shell can be several times too narrow, or missing.", "The distances are means over each shared site's 6 nearest atoms.", "The formation energy is relative to ω-Ti (lower in r²SCAN than its usual form), bcc V and N₂ molecules.", "Our list of phases has no other structure of this formula, so none was compared."], "caution": "Some of these results are doubtful; see the notes after them.", "values": {"mixing_energy_meV_per_atom": -9.9, "interaction_parameter_eV_per_shared_site": -0.105, "formation_energy_eV_per_atom": -1.772, "net_spin_moment_μB_per_atom": null, "mean_sizes_of_spin_moments_in_atomic_spheres_μB": {"Ti": 0.06, "V": 1.33}, "density_g_per_cm3": 5.55, "volume_Å3_per_atom": 9.38, "volume_above_vegards_law_percent": 0.4, "mean_nearest_neighbour_distances_Å": {"V–N": 2.11, "Ti–N": 2.11}}, "structure": {"cell": {"a": 4.218}, "sites": [[{"V": 0.25, "Ti": 0.75}, "4a", 0, 0, 0], ["N", "4b", 0.5, 0.5, 0.5]], "relaxed_in": "r²SCAN", "starting_structure": "one between the relaxed VN and TiN, both begun in the structure of VN, which is a measured one from the Crystallography Open Database"}, "ground_state": {"method": "r²SCAN", "program": "dft", "energy_above_hull_meV_per_atom": 23}, "notes_on_the_results": {"notes": ["By a learned potential, VN would distort in this structure and gain 23 meV per atom. Its energy and volume leave that out, while the alloy's cell was free to distort, so the mixing energy may be too low, and the departure from Vegard's law may be the distortion's.", "Among measured and predicted phases the hull is of TiN (Fm-3m) and VN (P-6m2), and lies 33 meV per atom below the end members in this structure, from which the mixing energy is taken.", "The mixing energy takes the end members on the cell's own k-points, and would be −10.2 meV per atom with them on their usual meshes. In our tests on small cells of metals, the k-points left errors of up to 4 meV per atom in the mixing energy.", "The cell's net moment of 0.06 μB per atom doesn't count as a value, since it depends on how this one arrangement shares the atoms between the two directions of spin.", "The structure is the supercell's average, in VN's symmetry, and the atoms lie up to 0.09 Å from its sites. A learned potential took the relaxation's first steps, and DFT finished it."]}, "run_times": {"this_property": ["r²SCAN single point, 14 runs: from 1 s (2 atoms, 16×16×16 k-mesh, light settings) to 51 s (4 atoms, 2,048 k-points, spin-polarised, light settings) on 4 vCPUs (AMD EPYC), summing to 2.6 min.", "r²SCAN single point, 5 runs (spin-polarised): from 15 s (8 atoms, 1,024 k-points, light settings) to 2.1 h (64 atoms, 180 k-points) on 16 vCPUs (AMD EPYC), summing to 2.1 h.", "r²SCAN relaxation, 8 runs: from 3 s (2 atoms, 17×17×17 k-mesh, 4 steps) to 36 s (2 atoms, 23×23×23 k-mesh, spin-polarised, 5 steps) on 4 vCPUs (AMD EPYC), summing to 2.4 min.", "r²SCAN relaxation, 7 runs (spin-polarised): from 12 s (8 atoms, 600 k-points, 6 steps) to 34 min (64 atoms, 72 k-points, 6 steps) on 16 vCPUs (AMD EPYC), summing to 40 min.", "r²SCAN relaxation, with its SCF unconverged (2 atoms, 17×17×17 k-mesh, spin-polarised, 4 steps): 34 s on 4 vCPUs (AMD EPYC).", "r²SCAN single point with band energies (4 atoms, 6,912 k-points, bands at 499 k-points, spin-polarised): 19 s on 16 vCPUs (Intel Xeon).", "r²SCAN single point with band energies (2 atoms, 13×13×13 k-mesh, bands at 332 k-points): 2 s on 4 vCPUs (AMD EPYC).", "The learned potential PET-MAD, first guess at the structure, which DFT may not use (2 atoms): 15 s on 4 vCPUs (Intel Xeon).", "The learned potential PET-OMat, relaxations of the shaken end members, with the choice of their supercell (64 atoms): 32 s on 4 vCPUs (Intel Xeon).", "icet and the learned potential PET-OMat, search for a special quasirandom structure, and its relaxation to start DFT from (64 atoms): 25 s on 4 vCPUs (Intel Xeon).", "r²SCAN relaxation, unconverged, 2 runs (64 atoms, 72 k-points, spin-polarised, 6 steps): 51 to 71 min each on 16 vCPUs (AMD EPYC).", "Together these used 77 vCPU-hours.", "Its runs, timed or not, include those on its pure end members."]}}